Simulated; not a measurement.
{"formula": "Cs4OBr2", "space_group": "I4/mmm", "property": "orbital make-up of the electronic states", "method": {"name": "r²SCAN+rVV10, with Löwdin's projections of the states", "program": "our DFT code", "known_error": "In our tests on 61 crystals, our DFT code and VASP agreed within 0.05 eV on a centre and 1 point on a share nine times in ten, but another choice of orbitals often changes a share by 10 to 60% of itself, and typically moves a centre by 0.1 eV, or by 0.3 for an early metal's d and 0.7 for a metal's p."}, "notes": ["Our DFT code projects the states on free atoms' orbitals, made orthogonal by Löwdin's method, and our own script averages over energy, so counts and shares are approximate.", "A shell's centre is the mean energy of the middle 80% of its filled states, over all its element's atoms, and its marks are the means around their 10% and 90% points. Its count includes its share of the bonds, so a formally empty shell has one too.", "What a shell has below the lowest energy that is counted, as in the 2s bands of N, O and F, is left out, so its count can be short.", "Energies are from the valence-band top, and states are counted down to −12 eV, or −17 for Cs 5p. A shell may have gaps between its marks, so its centre is a mean and needn't be a level. Weight in a distant band can pull a mark far out, and the centre too.", "The shares of the highest filled and the lowest empty state are means over any states that are degenerate with them. Those within 0.3 eV can differ, since a flatter band nearby can outweigh that state.", "The empty d shell of Cs isn't projected on, so the other atoms' shares take in part of that weight.", "These states are calculated without spin–orbit coupling, which would split Br 4p and Cs 5p."], "caution": "Some of these results are doubtful; see the notes after them.", "structure": {"cell": {"a": 5.692, "c": 17.939}, "sites": [["Cs", "4c", 0, 0.5, 0], ["Cs", "4e", 0, 0, 0.1545], ["O", "2a", 0, 0, 0], ["Br", "4e", 0, 0, 0.3612]], "relaxed_in": "r²SCAN+rVV10", "starting_structure": "a calculated one, made by putting other elements into a structure from the Materials Project or the Crystallography Open Database and relaxing it with the learned potential PET-OMat"}, "values": {"filled_shells": {"Cs 5p": {"electrons_per_atom": 6.0, "centre_eV": -9.57, "lower_mark_eV": -10.2, "upper_mark_eV": -8.7}, "O 2p": {"electrons_per_atom": 5.5, "centre_eV": -0.73, "lower_mark_eV": -1.7, "upper_mark_eV": -0.1}, "Br 4p": {"electrons_per_atom": 5.8, "centre_eV": -3.97, "lower_mark_eV": -4.1, "upper_mark_eV": -3.8}}, "shares_within_0.3_eV_of_the_valence_band_top_percent": {"O 2p": 90, "the rest": 10}, "shares_within_0.3_eV_of_the_conduction_band_bottom_percent": {"Br 4p": 2, "the rest": 98}, "shares_of_the_highest_filled_state_percent": {"O 2p": 91, "the rest": 9}, "shares_of_the_lowest_empty_state_percent": {"the rest": 100}}, "ground_state": {"method": "r²SCAN+rVV10", "program": "our DFT code", "energy_above_hull_meV_per_atom": 54, "magnetic_order": "none"}, "notes_on_the_results": {"notes": ["The highest energy at which Cs 5p holds most of the states is −8.38 eV, and the next band begins 4.15 eV above that.", "The rest of the states lies in shells that aren't named, such as most elements' outer s, or in no orbital, as between the atoms. At the conduction-band bottom it is so large that the named shells are a poor description. Most metals' empty p shells aren't projected on, so their neighbours' counts and shares take in part of that weight.", "The remaining notes are on the crystal's structure and ground state.", "At its size, the gap in r²SCAN+rVV10 is typically 20 to 40% too narrow, by our tests, and can be under half the real one."]}, "run_times": {"this_property": ["Our DFT code, r²SCAN+rVV10 single point with density of states (7 atoms, 6×6×6 k-mesh, 10×10×10 k-mesh for the density of states): 19 s on 16 vCPUs (Intel Xeon)."]}}